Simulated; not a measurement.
{"formula": "Y4CTe2", "space_group": "C2/m", "property": "plasma frequency and Fermi velocity", "method": {"name": "r²SCAN+rVV10", "program": "The DFT code and BoltzTraP2 26.3.1", "known_error": "In our tests on 28 metals, its plasma frequencies missed the measured ones by 13% in the median and were mostly too high, most of all in the magnets Fe and FeSn, at 1.7 and 2.6 times the measured."}, "notes": ["BoltzTraP2 interpolated the bands from 426 irreducible k-points. The sums over the Fermi surface are at 300 K, without spin–orbit coupling. The plasma frequency is Drude's, unscreened. All electrons are taken to have one mean free path λ, which isn't calculated. Correlations that make electrons heavier are left out.", "These are the figures of the magnetic order that is given, and can change much with that order."], "caution": "Some of these results are doubtful; see the notes after them.", "values": {"plasma_frequency_eV": 1.44, "rms_fermi_velocity_1e5_m_per_s": 2.62, "resistivity_times_mean_free_path_1e-16_ohm_m2": 66.1, "lowest_plasma_frequency_eV": 1.13, "highest_plasma_frequency_eV": 1.9, "resistivity_times_mean_free_path_along_best_axis_1e-16_ohm_m2": 40.6, "resistivity_times_mean_free_path_along_worst_axis_1e-16_ohm_m2": 103}, "structure": {"cell": {"a": 12.153, "b": 3.89, "c": 8.199, "beta": 116.47}, "sites": [["Y", "4i", 0.061, 0, 0.3267], ["Y", "4i", 0.3588, 0, 0.9473], ["C", "2a", 0, 0, 0], ["Te", "4i", 0.3425, 0, 0.3195]], "relaxed_in": "r²SCAN+rVV10", "starting_structure": "a calculated one from the Alexandria database"}, "ground_state": {"method": "r²SCAN+rVV10", "program": "dft", "energy_above_hull_meV_per_atom": 22, "magnetic_order": "antiferromagnetic"}, "notes_on_the_results": {"notes": ["The plasma frequency is 1.90 eV along b, 1.17 at 2° from [10−1] and 1.13 at 23° from the normal to the ab plane, with a root mean square of 1.44. On their own k-mesh, these sums have 0.29 states per eV and atom at the Fermi level.", "The resistivity times λ is 40.6 × 10⁻¹⁶ Ω m² along b, 90.1 at 11° from the normal to the bc plane and 103 at 11° from c, with a harmonic mean of 66.1.", "In this method it has few carriers, whose number rests on a slight overlap of the bands, so these figures are only rough.", "The remaining notes are on the crystal's structure and ground state.", "Each spin is spread over several atoms or lies between them. The spin density's absolute value adds up to 1.30 μB per formula unit, and the moments within atomic spheres, without their signs, to 0.25. The state that counts as parallel spins has a net moment of 0.57 μB per formula unit. DFT often gives a metal weak moments that the real one lacks, so this one's may not be real."]}, "run_times": {"this_property": ["r²SCAN+rVV10 single point with band energies, 5 runs (14 atoms, 288 k-points, spin-polarised): from 27 s (bands at 59 k-points) to 3.5 min (bands at 426 k-points) on 16 vCPUs (Intel Xeon), summing to 7.7 min.", "BoltzTraP2, band interpolation and Boltzmann transport, 3 runs (14 atoms, 14 bands): from 3 s (59 irreducible k-points) to 4 s (426 irreducible k-points) on 4 vCPUs (AMD EPYC), summing to 11 s.", "Together these used 2.1 vCPU-hours."]}}